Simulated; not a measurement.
{"material": "amorphous Si₅₆Ti₂₁Ca₁₃B₁₀ oxide", "nominal_atomic_percent": {"B": 3.55, "Ca": 4.61, "O": 64.54, "Si": 19.86, "Ti": 7.45}, "how_its_cells_were_made": "The learned potential PET-MAD-S 1.6 cooled 6 melts of about 101 atoms (starting temperature 4100 to 4400 K) at 110 to 120 K/ps, with its pressure corrected to DFT's, to 45% of their starting temperature, and then to 300 K in a few ps. VASP, in r²SCAN+rVV10 without spin, then relaxed each glass's atoms and volume at 0 K. Springs kept the hot anions from pairing. So fast a quench leaves more disorder than a real glass has, and the composition may really crystallise or unmix.", "cells": 6, "density": {"method": "The volume that VASP's r²SCAN+rVV10 gave after the learned potential's quench.", "known_error": "It was 4% from the measured density (root mean square) in 45 oxide glasses and dense films.", "g_per_cm3": 2.6}, "thermal_conductivity": {"method": "Calculated by the harmonic theory of Allen and Feldman, in r²SCAN+rVV10 without spin, by our plane-wave PAW DFT code. That relaxed each cell's atoms again at its volume, to 0.003 eV/Å, and found its force constants by perturbation theory, at 500 eV and Γ. They were interpolated to 4×4×4 wavevectors, with the long-ranged forces of the Born charges. A mode's diffusivity sums its couplings to the others by the heat flux, and we gave that sum's delta function a Gaussian's standard deviation of 1.4 meV, which is four spacings of the lower half of the modes. The modes have Bose–Einstein statistics, and the structure is frozen at every temperature. Anharmonicity, the long free paths of sound waves, any electrons' heat and a film's interfaces are left out.", "known_error": "It usually reads low, and it failed its check on films. For about 55 bulk oxide glasses at room temperature, it gave a median 0.8 of the measured value, and 0.65 to 1.1 for eight in ten. About a quarter of those were measured as diffusivities, which we multiplied by our own heat capacities. For 19 oxide and nitride films the median was 0.8 too, but that range was 0.5 to 1.6, and it predicted the changes between one laboratory's films no better than assuming none. In–Zn and In–Ga–Zn oxides read 0.45 to 0.75, and no oxide of Hf or Zr could be checked. Other temperatures are nearly unchecked, and the cold values can be much lower still, as Si₃N₄'s was at 100 K.", "numerical_tests": "In tests on three to fourteen oxide cells each, other k-points, a higher cutoff or HSE06 moved the value at 300 K by under 2%. Twice the atoms moved Al₂O₃'s by 2%, and SiO₂'s by −1 ± 8%. VASP's force constants, with our own sum, agreed within 3% in two cells.", "cautions": ["Some of these results are doubtful; see the notes after them."], "at_300_k_w_per_m_k": 0.799, "its_standard_error_over_the_cells": 0.04, "by_cell_at_300_k_w_per_m_k": {"1": 0.939, "2": 0.709, "3": 0.84, "4": 0.836, "5": 0.721, "6": 0.746}, "thermal_diffusivity_at_300_k_mm2_per_s": 0.423, "by_temperature_w_per_m_k": {"100 K": 0.418, "150 K": 0.568, "200 K": 0.67, "250 K": 0.744, "300 K": 0.799, "400 K": 0.874, "500 K": 0.921, "600 K": 0.951}, "notes_on_the_results": {"cautions": ["In cells 2, 3, 4 and 5, some interpolated modes away from Γ are imaginary, and are left out."]}}, "minimum_thermal_conductivity": {"method": "Cahill and Pohl's formula, for comparison, with the speeds of sound from Voigt's averages of VASP's r²SCAN+rVV10 elastic constants. For those a learned potential proposed how the ions follow a strain.", "known_error": "For about 75 oxides and nitrides, the value at 300 K was a median 1.0 times the measured one, and 0.7 to 1.6 for eight in ten. Such cells' Young's moduli average about a fifth under the measured ones, so the speeds are probably a tenth low.", "longitudinal_and_transverse_speeds_km_per_s": [5.52, 3.11], "at_300_k_w_per_m_k": 1.0, "at_high_temperature_w_per_m_k": 1.1}, "thermodynamics": {"method": "Our harmonic sums over the same r²SCAN+rVV10 modes of our DFT code, at constant volume.", "known_error": "They weren't checked against measurements. They leave out anharmonicity, expansion, the glass transition and the configurational entropy.", "heat_capacity_j_per_g_k": {"100 K": 0.276, "150 K": 0.423, "200 K": 0.544, "250 K": 0.644, "300 K": 0.725, "400 K": 0.846, "500 K": 0.927, "600 K": 0.981}, "vibrational_entropy_at_300_k_j_per_k_and_mole_of_atoms": 15.7, "zero_point_energy_mev_per_atom": 95.8}, "vibrations": {"method": "Our sums over the same harmonic r²SCAN+rVV10 modes and Allen–Feldman diffusivities of our DFT code, with the cells pooled. A participation ratio is 1 where all atoms share a mode's energy equally.", "known_error": "They weren't checked against measurements. In four cells of various glasses, VASP's wavenumbers agreed within about 5 cm⁻¹ (root mean square). So small a cell describes the lowest band poorly, and overstates a localised mode's participation ratio.", "columns": ["per cent of the modes", "their mean diffusivity in mm²/s", "per cent of the conductivity at 300 K", "their mean participation ratio at Γ", "per cent of the infrared intensity at Γ, by the Born charges of every cell"], "by_wavenumber_per_cm": {"0 to 100": [7.0, 0.792, 20.4, 0.43, 0.3], "100 to 200": [13.4, 0.587, 28.3, 0.42, 1.5], "200 to 300": [13.7, 0.451, 20.6, 0.43, 3.0], "300 to 400": [12.9, 0.336, 13.1, 0.43, 6.7], "400 to 500": [10.5, 0.278, 7.6, 0.4, 9.7], "500 to 600": [7.1, 0.231, 3.6, 0.32, 5.5], "600 to 700": [6.3, 0.191, 2.1, 0.25, 6.8], "700 to 800": [6.0, 0.184, 1.6, 0.23, 6.9], "800 to 900": [4.3, 0.113, 0.5, 0.13, 10.9], "900 to 1000": [5.8, 0.169, 0.8, 0.15, 18.8], "1000 to 1100": [6.5, 0.223, 0.9, 0.19, 14.2], "1100 to 1200": [3.9, 0.196, 0.4, 0.1, 6.9], "1200 to 1300": [1.1, 0.138, 0.1, 0.04, 2.8], "1300 to 1400": [0.7, 0.107, 0.0, 0.03, 2.9], "1400 to 1500": [0.9, 0.062, 0.0, 0.03, 2.9]}}, "dielectric_response": {"method": "Perturbation theory in r²SCAN+rVV10 by our DFT code, on a shifted 2×2×2 mesh, with the ions' part from the harmonic modes at Γ. One soft mode can dominate that part in a cell, so these are medians over every cell.", "known_error": "These weren't themselves checked against measurements. In 356 oxide cells both constants were a median 2% above those of a method in VASP, whose static constant erred by about 25% against measured oxides. That one was 1.6 to 1.8 times too high for five of nine films with much La or Zr, and only 0.4 to 0.6 of the four highest measured constants, those of Nb₂O₅, SrTa₂O₆, LaLuO₃ and a bismuth borate.", "electronic_dielectric_constant": 2.68, "static_dielectric_constant": 6.95, "mean_born_charges_e": {"B": 2.28, "Ca": 2.41, "O": -1.8, "Si": 3.38, "Ti": 4.04}}, "run_times": ["r²SCAN+rVV10 relaxation, perturbation theory with a field and Allen–Feldman sums in our DFT code, 6 runs (99 to 104 atoms): 412 to 664 s each on 16 vCPUs (AMD EPYC)."]}